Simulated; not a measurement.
{"formula": "C10H6O2S2", "space_group": "P2_1/c", "property": "electric field gradients and quadrupole couplings", "method": {"name": "r²SCAN+rVV10", "program": "dft", "known_error": "In our tests on 74 crystals, 83 quadrupole couplings of various elements lay typically 10% from the measured ones, and within 25% four times in five, though small ones can be far off."}, "notes": ["The gradients are for atoms at rest. Vzz is the tensor's principal value of largest size. A coupling is the size of eQVzz/h, for the isotope's tabulated quadrupole moment Q (Stone, IAEA, INDC(NDS)-0833, 2021). A site's number counts its element's sites in the structure's order.", "Our tests had no ²H. Where water or a CH₃, NH₃ or NH₄ group turns, a measured coupling is an average, and can be far smaller.", "The remaining notes are on the crystal's structure and ground state.", "In a crystal of molecules, the gap in r²SCAN+rVV10 was typically 35 to 45% narrower than by G₀W₀ in our tests."], "structure": {"cell": {"a": 7.229, "b": 4.679, "c": 13.182, "beta": 97.43}, "sites": [["C", "4e", 0.0796, 0.0452, 0.3485], ["C", "4e", 0.1271, 0.67, 0.9213], ["C", "4e", 0.2276, 0.1192, 0.2979], ["C", "4e", 0.312, 0.7458, 0.4275], ["C", "4e", 0.3955, 0.5315, 0.4985], ["H", "4e", 0.0562, 0.6458, 0.1662], ["H", "4e", 0.0307, 0.7356, 0.468], ["H", "4e", 0.2302, 0.2726, 0.2371], ["O", "4e", 0.3044, 0.0988, 0.0559], ["S", "4e", 0.4251, 0.5653, 0.8408]], "relaxed_in": "r²SCAN+rVV10", "starting_structure": "a measured one from the Crystallography Open Database"}, "values": {"sites": {"C1": {"Vzz_1e21_V_per_m2": 2.23, "asymmetry": 0.1}, "C2": {"Vzz_1e21_V_per_m2": 3.24, "asymmetry": 0.23}, "C3": {"Vzz_1e21_V_per_m2": -2.65, "asymmetry": 0.58}, "C4": {"Vzz_1e21_V_per_m2": -1.72, "asymmetry": 0.67}, "C5": {"Vzz_1e21_V_per_m2": 4.23, "asymmetry": 0.11}, "H1": {"Vzz_1e21_V_per_m2": 2.89, "asymmetry": 0.05, "isotope": "2H", "quadrupole_coupling_size_MHz": 0.2, "highest_NQR_line_MHz": 0.152}, "H2": {"Vzz_1e21_V_per_m2": 2.85, "asymmetry": 0.03, "isotope": "2H", "quadrupole_coupling_size_MHz": 0.197, "highest_NQR_line_MHz": 0.149}, "H3": {"Vzz_1e21_V_per_m2": 2.96, "asymmetry": 0.06, "isotope": "2H", "quadrupole_coupling_size_MHz": 0.205, "highest_NQR_line_MHz": 0.157}, "O": {"Vzz_1e21_V_per_m2": -16.7, "asymmetry": 0.18, "Vzz_axis": "at 89° to its shortest bond (to C)", "isotope": "17O", "quadrupole_coupling_size_MHz": 10.3, "highest_NQR_line_MHz": 3.08}, "S": {"Vzz_1e21_V_per_m2": 15.8, "asymmetry": 0.34, "isotope": "33S", "quadrupole_coupling_size_MHz": 26.5, "highest_NQR_line_MHz": 13.5}}}, "ground_state": {"method": "r²SCAN+rVV10", "program": "dft", "energy_above_hull_meV_per_atom": 273, "magnetic_order": "none"}, "notes_on_the_results": {"notes": ["By Löwdin's projections, O's p orbital along the axis of Vzz holds 1.83 electrons, and the two across it 1.44 each on average. These counts move charge from anions to cations, so they compare only between sites with like neighbours, and to about 0.03 electron. In our tests such counts followed large changes of a gradient, but not always those of about 10%.", "The remaining notes are on the crystal's structure and ground state.", "Its volume ends 6% smaller than in the measured structure from which it began. The calculation leaves out thermal and zero-point expansion."]}, "run_times": {"this_property": ["r²SCAN+rVV10 single point with electric field gradients (40 atoms, 80 k-points): 13 s on 16 vCPUs (Intel Xeon).", "r²SCAN+rVV10 single point (40 atoms, 80 k-points): 19 s on 16 vCPUs (Intel Xeon).", "Together these used 8.5 vCPU-minutes."]}}